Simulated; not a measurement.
{"formula": "Pb4Zr3TiO12", "space_group": "I4mm", "property": "piezoelectric response", "method": {"name": "r²SCAN, from the Berry phases and stresses of strained cells, the Born charges and the vibrations at Γ, at 0 K", "program": "dft", "known_error": "In our tests of r²SCAN on three crystals like wurtzite, d₃₃ was 2 to 20% from the measured one, and a soft crystal's coefficients, or those whose electrons' and atoms' parts largely cancel, can be much further off."}, "notes": ["The values leave out spin–orbit coupling.", "The remaining notes are on the crystal's structure and ground state.", "The gap in r²SCAN is typically 20 to 30% too narrow, by our tests.", "With spin–orbit coupling a gap in r²SCAN is usually too narrow, so it needn't be nearer the real one than the gap without."], "structure": {"cell": {"a": 8.148, "c": 8.56}, "sites": [["Pb", "8c", 0.2385, 0.2385, 0], ["Zr", "2a", 0, 0, 0.2901], ["Zr", "4b", 0, 0.5, 0.2836], ["Ti", "2a", 0, 0, 0.774], ["O", "2a", 0, 0, 0.0598], ["O", "2a", 0, 0, 0.57], ["O", "4b", 0, 0.5, 0.0535], ["O", "8d", 0.2405, 0, 0.8204], ["O", "8d", 0.2511, 0, 0.3276]], "relaxed_in": "r²SCAN", "starting_structure": "an ordered model of a disordered alloy, made by putting other elements into a structure from the Materials Project or the Crystallography Open Database and relaxing it with the learned potential PET-OMat"}, "values": {"largest_longitudinal_e_C_per_m2": null, "largest_longitudinal_d_pC_per_N": null, "largest_shear_d_pC_per_N": null, "size_of_hydrostatic_d_pC_per_N": null, "largest_longitudinal_g_mV_m_per_N": null, "largest_thickness_coupling_k2_percent": null, "largest_shear_thickness_coupling_k2_percent": null, "largest_clamped_film_e31f_C_per_m2": null, "largest_harvesting_figure_GPa": null, "e_C_per_m2": null, "d_pC_per_N": null}, "ground_state": {"method": "r²SCAN", "program": "dft", "energy_above_hull_meV_per_atom": 40, "magnetic_order": "none"}, "notes_on_the_results": {"notes": ["No reliable coefficients were found. A vibration at Γ is imaginary, at 60i cm⁻¹, so in r²SCAN the crystal would distort, unless zero-point motion or heat holds it. The response to a strain is given only at a minimum. That vibration's kinetic energy is 68% O and 26% Pb. Moving the atoms along the vibration at 60i cm⁻¹ would lower the space group to Cm, or further, depending on how its components are combined.", "The remaining notes are on the crystal's structure and ground state.", "Another structure of this formula, one from the Materials Project in space group Pm, lies 9 meV per atom below the crystal."]}, "run_times": {"this_property": ["r²SCAN DFPT Γ-point phonons, permittivity and Born charges with their ground state (20 atoms, 4×4×4 k-mesh, 4×4×4 k-mesh for the density and further k-points of its own for the field's response): 80 s on 16 vCPUs (AMD EPYC)."]}}